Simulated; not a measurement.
{"formula": "Cu2ZnGeSe2S2", "space_group": "Pmn2_1", "property": "point defect", "of": {"defect": "S on Se's site"}, "method": {"name": "r²SCAN supercell at one k-point, searched from several starting structures in PBEsol, corrected for its size, and set against HSE06's band edges", "program": "VASP 6.6.1, with our DFT code for the band edges and the permittivity, and pydefect 0.10.1 for the correction"}, "notes": ["Charges from +2 to −2 were calculated, in a supercell of 64 atoms whose images lie 12.0 Å apart. There, at one mean-value k-point, away from Γ, VASP relaxed 15 defect structures with PBEsol, and then, with r²SCAN, the best at each charge that the defect held. A relaxation stops, often at its first step in the second functional, once it is predicted to gain under 4 meV more in the first or 8 meV in the second, and that gain is counted. One that runs out of steps may have up to 50 meV left. The size correction (after Kumagai and Oba) uses a static permittivity of 10.4 to 11.2 by axis.", "An electron that might trap itself beside it wasn't sought. Only the nearest neighbours are listed, so longer bonds may be left out.", "The remaining notes are on the crystal's structure and ground state.", "r²SCAN puts Cu's and Ag's filled d levels too high, so such a compound's gap is typically 0.6 to 1.1 eV too narrow, and can close."], "caution": "The crystal's structure or ground state is in some doubt; see the notes after the results.", "structure": {"cell": {"a": 7.672, "b": 6.646, "c": 6.309}, "sites": [["Cu", "4b", 0.249, 0.1895, 0], ["Zn", "2a", 0, 0.3541, 0.485], ["Ge", "2a", 0, 0.6616, 0.9889], ["Se", "4b", 0.2479, 0.8385, 0.1195], ["S", "2a", 0, 0.3431, 0.1126], ["S", "2a", 0, 0.6768, 0.6288]], "relaxed_in": "r²SCAN", "starting_structure": "a calculated one from the Materials Project"}, "values": {"host_band_gap_eV": 1.45, "stable_charges": [0], "transition_levels": [], "formation_energy_with_fermi_level_at_valence_band_top_eV": {"0": 0.01}, "formation_energy_with_fermi_level_in_mid_gap_eV": 0.01, "growth_for_these_energies": {"favours_the_defect": "most", "chemical_potentials_from_elements_at_0_K_eV": {"S": -0.72, "Se": -0.48}, "in_equilibrium_with": ["the phases into which the crystal would decompose, in its place", "elemental Ge", "solid GeSe₂ from the Materials Project", "solid ZnS from the Materials Project", "solid Cu₅Ge₂Se₇ (structure by analogy)", "solid Cu₂ZnGeS₄ from our own calculations"]}}, "ground_state": {"method": "r²SCAN", "program": "our DFT code", "energy_above_hull_meV_per_atom": 7, "magnetic_order": "none"}, "notes_on_the_results": {"notes": ["Aligned by the mean electrostatic potential, HSE06's valence-band top lies 0.63 eV below r²SCAN's, and its conduction-band bottom 0.19 eV above r²SCAN's, whose gap is 0.64 eV with the supercell's settings. Unless it is said below, a deep level stays put while those edges move, so its depth changes by that edge's shift.", "The defect is neutral at every Fermi level, with no level in the gap.", "At a charge of 0, it has 1 Ge at 2.27 Å, 2 Cu at 2.29 to 2.34 Å and 1 Zn at 2.38 Å, where Se had 1 Ge at 2.38 Å, 2 Cu at 2.41 to 2.45 Å and 1 Zn at 2.47 Å.", "These energies put the crystal 7 meV per atom above its competing phases of other formulas, which is within the functional's error, so it is taken as level with them, which narrows the chemical potentials' range or fixes them.", "The remaining notes are on the crystal's structure and ground state.", "Learned potentials relaxed some other structures of this formula and put them higher, and DFT didn't calculate them, so one may still be lower."], "on_the_method": {"known_error": "This sort of defect wasn't checked systematically, but donors' levels deeper than 0.1 eV were 0.4 eV from measured ones on average, and anion vacancies' 0.6 eV; formation energies were 0.5 eV off for Schottky and Frenkel pairs, nearly all in halides, and a like calculation of neutral oxygen vacancies was 0.8 eV off."}}, "run_times": {"this_property": ["Our DFT code, r²SCAN single point (16 atoms, 36 k-points): 24 s on 4 vCPUs (Intel Xeon Platinum 8488C).", "Our DFT code, HSE06 single point (16 atoms, 54 k-points): 2.1 min on 16 vCPUs (Intel Xeon).", "Our DFT code, r²SCAN single point with band energies (16 atoms, 64 k-points, bands at 4 k-points): 47 s on 4 vCPUs (Intel Xeon Platinum 8259CL).", "Our DFT code, r²SCAN DFPT Γ-point phonons, permittivity and Born charges with their ground state (16 atoms, 120 k-points, further k-points of its own for the field's response): 3.0 min on 16 vCPUs (AMD EPYC).", "pydefect, finite-size charge corrections, 12 runs: 2 to 3 s each on 4 vCPUs, summing to 32 s.", "Its runs, timed or not, include those on the perfect crystal, and any on an element, but not those behind its hull of competing phases."]}}